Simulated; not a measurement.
{"formula": "Ti2MoMn", "space_group": "P4/mmm", "property": "altermagnetism and spin splitting", "method": {"name": "r²SCAN", "program": "dft", "known_error": "Its classing of a given order agreed with a second analysis for all 137 antiferromagnets in our tests, so it is as sure as the calculated order and structure."}, "notes": ["The remaining notes are on the crystal's structure and ground state.", "r²SCAN can give a metal moments that are too large, or that the real one lacks, and can choose the wrong order."], "structure": {"cell": {"a": 3.185, "c": 6.178}, "sites": [["Ti", "2g", 0, 0, 0.2414], ["Mo", "1c", 0.5, 0.5, 0], ["Mn", "1d", 0.5, 0.5, 0.5]], "relaxed_in": "r²SCAN", "starting_structure": "a calculated one from the Alexandria database"}, "values": {"is_altermagnet": false, "largest_spin_moment_within_a_sphere_μB": 3.47}, "ground_state": {"method": "r²SCAN", "program": "dft", "energy_above_hull_meV_per_atom": 28, "magnetic_order": "antiferromagnetic"}, "notes_on_the_results": {"notes": ["In the calculated order, spins are parallel out to 4.50 Å, and opposed in all of the Mn–Mn pairs at 6.18 Å and in none at 6.37 Å. The real crystal's pattern can be another.", "It isn't an altermagnet, since a translation takes one spin's atoms to the other's, which makes the two spins' bands the same at every k-point. None of the orders that were searched is one.", "The remaining notes are on the crystal's structure and ground state.", "Another structure of this formula, one built by analogy with a form of Ti₂MoNi, in space group Fm-3m, lies 23 meV per atom below the crystal."]}}